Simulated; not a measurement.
{"formula": "Ba2Ga7Sn", "space_group": "P-4m2", "property": "phonon-limited electrical resistivity", "method": {"name": "Harmonic phonons and their coupling to the electrons by linear response in r²SCAN, without spin–orbit coupling, and then the Boltzmann equation, whose result our own script scales to the converged plasma energy", "program": "dft", "known_error": "In our tests it gave 0.35 to 1.6 times the measured resistivities of 37 compounds, and typically 0.85 times."}, "notes": ["The mesh of phonons stands for a supercell 13 Å wide. The electrons' smearing of 0.4 eV, with which the phonons were calculated, can hide a weak charge-density wave. For the sums over the Fermi surface, the phonons and their coupling were interpolated onto a much denser mesh.", "The resistivity that is given without an axis is the inverse of the conductivity's mean over directions, the mean free path is a mean too, and the plasma energy a root mean square.", "In our tests on 20 superconductors, λ in r²SCAN was typically 1.5 times the value inferred from experiment.", "The remaining notes are on the crystal's structure and ground state.", "r²SCAN puts grey tin, the reference for Sn, about 0.1 eV per atom too far below white tin, the metal (against the real difference in Mehl et al., arXiv:2010.07168). So a metal's formation energy can be about 0.1 eV too high for each Sn atom, as our fit to measured intermetallics also finds, with a wide scatter. That changes its energy above the hull only where elemental Sn is a competing phase."], "caution": "Some of these results are doubtful; see the notes after them.", "values": {"resistivity_300K_microohm_cm": 18, "resistivity_by_axis_300K_microohm_cm": {"a": 13, "c": 86}, "resistivity_rise_300K_percent_per_K": 0.35, "resistivity_77K_microohm_cm": 3.6, "resistivity_of_8nm_wire_along_best_of_three_axes_300K_microohm_cm": 30, "current_weighted_mean_free_path_300K_nm": 11, "drude_lifetime_300K_fs": 10, "electronic_thermal_conductivity_by_wiedemann_franz_300K_W_per_m_K": 40, "plasma_energy_eV": 5.1, "plasma_energy_by_axis_eV": {"a": 6.0, "c": 2.3}, "root_mean_square_fermi_speed_1e6_m_per_s": 1.0, "states_of_both_spins_at_fermi_level_per_eV_per_atom": 0.24, "electron_phonon_coupling_lambda": 0.39, "transport_electron_phonon_coupling": 0.41, "phonon_energy_below_which_half_of_the_transport_coupling_lies_meV": 11, "phonon_energy_below_which_half_of_the_resistivity_at_77K_lies_meV": 9.8}, "structure": {"cell": {"a": 4.683, "c": 10.743}, "sites": [["Ba", "2g", 0, 0.5, 0.2402], ["Ga", "1a", 0, 0, 0], ["Ga", "1b", 0.5, 0.5, 0], ["Ga", "1c", 0.5, 0.5, 0.5], ["Ga", "2g", 0, 0.5, 0.6385], ["Ga", "2g", 0, 0.5, 0.8787], ["Sn", "1d", 0, 0, 0.5]], "relaxed_in": "r²SCAN", "starting_structure": "a calculated one from the Alexandria database"}, "ground_state": {"method": "r²SCAN", "program": "dft", "energy_above_hull_meV_per_atom": 18, "magnetic_order": "none"}, "notes_on_the_results": {"notes": ["The density of states is averaged over much less than 0.1 eV, and a mean over that range differs from it.", "In μΩ cm, the resistivity is 1207 times the transport coupling, λ_tr, over the square of the plasma energy in eV, times 0.98 for how fully 300 K excites the phonons, and times 0.99 for the rest: the current favours the states that scatter least, and the bands change within kT of the Fermi level. The rise with temperature and the value at 77 K are by Ziman's formula, which at 77 K lay 10 to 80% above the full Boltzmann equation in our tests.", "The wire is a square one along a, the best of three directions at right angles, whose walls scatter every electron diffusely. Wires in other directions may differ: in our two tests on cubic metals, they gave up to 7% more in NiAl, and about twice as much in ReO₃.", "The mean free path isn't scaled to the converged plasma energy, and its convergence with the mesh for the Fermi surface wasn't checked. With an eighth of the points on the mesh for the Fermi surface, the resistivity comes out within 1%, and the wire's differs by under 1%. The full mesh's density of states is within 3% of the converged one. The phonons' own mesh wasn't refined. At q = (0, 0, 0.5), q = (0.5, 0, 0.5) and q = (0.5, 0.5, 0.5) in the reciprocal axes of the cell that is given, where a distortion would double the primitive cell, the phonons are merely interpolated, so an instability there could be missed."]}, "run_times": {"this_property": ["r²SCAN single point, 2 runs (10 atoms): 11 s (75 k-points) and 34 s (384 k-points) on 4 vCPUs (Intel Xeon).", "r²SCAN relaxation (10 atoms, 192 k-points, 2 steps): 8 s on 16 vCPUs (Intel Xeon).", "r²SCAN DFPT electron–phonon coupling with its ground state, Boltzmann resistivity and Eliashberg equations (10 atoms, 216 k-points, 8-point q-mesh, 1,728-point fine k- and q-mesh): 63 min on 60 vCPUs (Intel Xeon).", "Together these used 63 vCPU-hours."]}}